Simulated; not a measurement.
{"formula": "LiSr2Al(CN2)4", "space_group": "C2/c", "property": "surface energy and band edges", "of": {"face": "(0 0 1)", "termination": "half a plane of N, with C at 0.11 Å beneath it as cut"}, "method": {"name": "r²SCAN on a slab, with HSE06 for the band edges that are marked so", "program": "dft", "known_error": "In our tests on ten faces, ionisation energies were on average 0.4 eV off in HSE06 and 0.8 in r²SCAN, and up to 1.1 and 1.7 too low (MgO), and seven faces' affinities 0.3 and 0.4 eV off on average, and up to 0.9 and 1.2; the surface energy is untested."}, "notes": ["The band edges are the crystal's own, and leave out the face's states in the gap.", "The cut leaves half of one plane on each side, and a face that ends in a whole plane can have very different values.", "The cut breaks 8.3 Sr–N (2.53 to 2.71 Å) and 2.8 Li–N (2.25 Å) bonds per nm², besides 2.8 Sr–N (3.25 Å) contacts, for the two new faces together.", "The slab is bare and stoichiometric. A learned potential (PET-OMat) chose its cut and starting positions, from which r²SCAN relaxed it, with its middle held. A reconstruction may have been missed.", "The remaining notes are on the crystal's structure and ground state.", "The gap in r²SCAN is typically 20 to 30% too narrow, by our tests."], "caution": "Some of these results are doubtful; see the notes after them.", "structure": {"cell": {"a": 7.242, "b": 19.869, "c": 7.246, "beta": 119.51}, "sites": [["Li", "4e", 0, 0.1315, 0.25], ["Sr", "4e", 0, 0.6262, 0.25], ["Sr", "4e", 0, 0.8745, 0.25], ["Al", "4e", 0, 0.3669, 0.25], ["C", "8f", 0.1253, 0.2511, 0.1241], ["C", "8f", 0.233, 0.4774, 0.4813], ["N", "8f", 0.1203, 0.3136, 0.1287], ["N", "8f", 0.134, 0.1907, 0.1157], ["N", "8f", 0.219, 0.4145, 0.4678], ["N", "8f", 0.2514, 0.4626, -0.0009]], "relaxed_in": "r²SCAN", "starting_structure": "a calculated one from the Materials Cloud three-dimensional crystals database, as copied in the data set Massive Atomic Diversity", "slab": {"atoms": 96, "thickness_A": 18.9, "surface_cell": {"a": 7.24, "b": 10.57, "gamma": 70.0}}}, "values": {"surface_energy_J_per_m2": 0.47, "ionisation_energy_eV": 5.68, "electron_affinity_eV": 1.68, "ionisation_energy_hse06_eV": 6.21, "electron_affinity_hse06_eV": 1.37, "gap_at_face_eV": 3.81, "filled_surface_states_above_valence_top_eV": 0.19, "tensile_surface_stress_averaged_over_directions_N_per_m": 0.8, "outer_atoms_move_out_from_slab_middle_A": {"N": -0.45}}, "ground_state": {"method": "r²SCAN", "program": "dft", "energy_above_hull_meV_per_atom": 7, "magnetic_order": "none"}, "notes_on_the_results": {"notes": ["The surface stress isn't converged with thickness: a thinner slab gives 1.1 N/m."]}, "run_times": {"this_property": ["The learned potential PET-OMat, first guess at the structure, which DFT may not use (32 atoms): 9 s on 4 vCPUs (AMD EPYC).", "The learned potential PET-OMat, screening and relaxations of candidate slabs, 4 runs: from 4.8 min (at most 128 atoms, 1 face) to 31 min (at most 128 atoms, 14 faces) on 16 vCPUs (AMD EPYC), summing to 49 min.", "r²SCAN relaxation in a fixed cell, 8 runs (6 k-points, cell with vacuum): from 18 s (64 atoms, 6 steps) to 2.1 min (96 atoms, 7 steps) on 16 vCPUs, summing to 8.8 min.", "r²SCAN single point, 12 runs (cell with vacuum): from 11 s (64 atoms, 6 k-points) to 83 s (96 atoms, 6 k-points) on 16 vCPUs, summing to 6.0 min.", "r²SCAN single point, 3 runs (32 atoms): from 22 s to 40 s (both of those: 24 k-points) on 4 vCPUs (Intel Xeon), summing to 1.7 min.", "r²SCAN single point with band energies, 4 runs (96 atoms, 6 k-points, bands at 17 k-points, cell with vacuum): 85 s to 2.0 min each on 16 vCPUs (Intel Xeon), summing to 6.8 min.", "r²SCAN single point with band energies, 2 runs (32 atoms, bands at 1 k-point): 24 s (12 k-points) and 32 s (3×3×3 k-mesh) on 4 vCPUs (Intel Xeon).", "HSE06 single point with band energies (32 atoms, 12 k-points, bands at 1 k-point): 27 s on 16 vCPUs (Intel Xeon).", "HSE06 single point, 4 runs (64 atoms, 4 k-points, cell with vacuum): 31 s to 2.6 min each on 16 vCPUs, summing to 7.0 min.", "Together these used 21 vCPU-hours.", "These runs were for 4 cuts of its faces together."]}}